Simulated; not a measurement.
{"step": "HCOOH* → CHOH* + O*", "face": "Ir(111)", "about": "Part of a network of reactions for the thermal atomic layer deposition of Ir on itself. The slab was cut from the crystal at rev-vdW-DF2's lattice (a = 3.859 Å), and is 11.1 Å thick, with its lowest 67% of atoms held. In rev-vdW-DF2's tests of this slab with Cl, CO and an adatom, a finer k-mesh than the energies' moved an energy of adsorption by up to 0.02 eV (1.0%), a wider cell (where the site was the same) by 0.05 eV (2.3%), and more held layers by 0.06 eV (2.9%), where the percentages are of those energies' mean size.", "method": "Plane-wave PAW DFT in our DFT code. rev-vdW-DF2 made the structures and vibrations, from starts that learned potentials proposed, and r²SCAN+rVV10, optB88-vdW and RPBE are single points on those structures. optB88-vdW is close kin to rev-vdW-DF2, so their agreement shows little, and RPBE has no dispersion, so it binds large fragments too weakly. A star marks what is adsorbed. Each fragment is alone in its cell on a clean face, where a film that grows is crowded and rough. Energies are electronic, with no zero-point energy unless they say so. The slab is Ir96, with its lowest 64 atoms held, in a cell of 1.03 nm² by 27.5 Å, with a dipole correction. Its k-mesh is 2×2 shifted for structures and 3×3 shifted for energies, which are extrapolated from a Gaussian smearing of 0.2 eV. Each energy had a search for lower electronic states. rev-vdW-DF2's also tested for a magnet, and the other methods have spin only where it found one. Wavenumbers are with the slab held still, so by the reduced mass the stretch of a bond to one of its atoms is too low, by up to about half where that atom is much the lighter. Reactants and products are each at their lowest found, and apart, from runs that aren't among those timed here. Free molecules and solids were relaxed in rev-vdW-DF2 too, in cells and meshes of their own, and each method has one cutoff for them and the slab. Atoms count as bonded within 1.22 times the sum of their covalent radii plus 0.1 Å, and hollows of different stacking aren't told apart.", "search": "The learned potential PET-MAD began 18 scans and 40 guesses with the bonds half made, and refined the lowest, which it also tried at 24 other places. Another learned potential climbed from 32 copies of the lowest tops. DFT tried 1 of the lowest paths, and a lower one may exist. Moves between sites and conformers are taken to be faster than the step. One calculator jumped between all these structures, which is the likely cause of any warning on its trajectory's energy.", "known_errors": ["Against 15 barriers of small molecules on Ru, Rh, Ir and NiAl, derived from measurements (three are those of functionals that match molecular beams, one of them RPBE), the mean absolute error was 0.41 eV (46% of the mean size) in rev-vdW-DF2, 0.50 (55%) in r²SCAN+rVV10, 0.35 (39%) in optB88-vdW and 0.16 (18%) in RPBE. On average rev-vdW-DF2 put the 7 from the gas 0.56 eV (77%) too low, the 5 splittings on the surface 0.29 eV (31%) too low and the 3 recombinations 0.28 eV (22%) too high. In rev-vdW-DF2, 29 differences between them of over 0.2 eV (0.87 on average) were 58% off, and 86% had the right sign. So rev-vdW-DF2 missed our pass mark (0.2 eV and 25%, with differences under 50% off and 85% right in sign). RPBE met it. Trends between faces are barely tested. No measured case had a halogen, a precursor or a large ligand, or was on Mo or a silicide.", "A random 162 steps were searched again on PET-MAD alone, about three times as hard and from another seed. In rev-vdW-DF2 its top was over 0.1 eV lower (about 14% of a typical barrier) in 24, and that much higher in 11. Only 10 of the lower ones were converged saddles that lead to the products, and those were at most 0.5 eV lower.", "As a test of the program alone, VASP made r²SCAN+rVV10 single points on the same structures for 1099 steps of smaller fragments without spin. Its barriers differed from our DFT code's by a mean 0.004 eV (0.6% of their mean size), and by at most 0.03."], "outcome": "The top is a saddle that was converged on DFT's forces, with a negative curvature along its mode. DFT relaxations from its two sides gave the structures before and after it. Those could stop at 0.05 eV/Å, so either may be a shelf and no true minimum.", "top_above_the_reactants_eV": {"rev-vdW-DF2": 0.9, "r²SCAN+rVV10": 0.94, "optB88-vdW": 0.92, "RPBE": 1.16, "range": "0.26 eV, 27% of their mean size (0.04 eV without RPBE)"}, "top_above_the_free_molecule_eV": {"rev-vdW-DF2": 0.16, "r²SCAN+rVV10": -0.02, "optB88-vdW": 0.17, "RPBE": 1.1, "range": "1.12 eV, 309% of their mean size (0.19 eV without RPBE)", "signs": "too near zero to tell"}, "reaction_energy_eV": {"rev-vdW-DF2": 0.15, "r²SCAN+rVV10": 0.1, "optB88-vdW": 0.16, "RPBE": 0.32, "range": "0.22 eV, 121% of their mean size (0.06 eV without RPBE)", "signs": "agree"}, "rates": {"about": "By transition-state theory, at kT/h over the highest in free energy of the top and the two sides, with no tunnelling, diffusion or count of equivalent paths. Where two fragments meet, a constant is per site, and is to be multiplied by both coverages. The adsorbate's atoms vibrate harmonically on a rigid slab, with imaginary modes and those under 50 cm⁻¹ raised to that, which understates the entropy of what is loosely bound.", "°C": [200, 300, 400], "forward": {"rev-vdW-DF2_zero_point_change_to_the_top_eV": -0.04, "rev-vdW-DF2_prefactor_over_the_top_at_300_°C_per_s": "6.7e+11", "log10_rate_constant_per_s": {"rev-vdW-DF2": [2.6, 4.2, 5.3], "r²SCAN+rVV10": [2.2, 3.9, 5.1], "optB88-vdW": [2.4, 4.0, 5.2], "RPBE": [-0.1, 2.0, 3.5], "range": [2.7, 2.2, 1.8], "range_without_RPBE": [0.4, 0.3, 0.2]}}, "backward": {"rev-vdW-DF2_zero_point_change_to_the_top_eV": -0.01, "rev-vdW-DF2_prefactor_over_the_top_at_300_°C_per_s": "1.5e+12", "log10_rate_constant_per_s": {"rev-vdW-DF2": [4.2, 5.6, 6.6], "r²SCAN+rVV10": [3.3, 4.9, 6.0], "optB88-vdW": [4.2, 5.6, 6.6], "RPBE": [3.3, 4.9, 6.0], "range": [0.9, 0.7, 0.6], "range_without_RPBE": [0.9, 0.7, 0.6]}}, "from_the_gas": {"about": "Of an ideal gas that is trapped at every collision, and then either leaves or takes this step, on 15 sites a nm².", "collisions_per_site_and_s_at_10_Pa": [12000.0, 11000.0, 10000.0], "log10_chance_per_collision": {"rev-vdW-DF2": [-6.6, -6.2, -5.9], "r²SCAN+rVV10": [-4.6, -4.6, -4.5], "optB88-vdW": [-6.7, -6.3, -6.0], "RPBE": [-16.6, -14.5, -13.0], "range": [12.0, 9.9, 8.5], "range_without_RPBE": [2.1, 1.7, 1.5]}}}, "in_rev-vdW-DF2": {"apart": {"HCOOH*": "O to 1 Ir", "CHOH*": "C to 1 Ir", "O*": "O to 3 Ir"}, "along_the_path": {"before": {"eV_against_the_top_on_the_structures_mesh": -0.41, "parting_O1–C2_Å": 1.43, "bonded": "O to 2 Ir; C to 1 Ir"}, "top": {"eV_against_the_top_on_the_structures_mesh": 0.0, "parting_O1–C2_Å": 2.01, "bonded": "O to 2 Ir; C to 1 Ir"}, "after": {"eV_against_the_top_on_the_structures_mesh": -0.79, "parting_O1–C2_Å": 3.23, "bonded": "O to 3 Ir; C to 1 Ir"}}, "at_the_top": {"bonds_to_the_slab_Å": {"O1–Ir(s)": [2.03, 2.04], "C2–Ir(s)": [1.99]}, "own_bonds_Å": {"C2–H3": 1.1, "C2–O4": 1.31, "O4–H5": 0.99}, "bader_charge_e": -0.52, "bader_charges_e": {"O1": -0.74, "C2": 0.65, "H3": 0.1, "O4": -1.08, "H5": 0.55}, "work_function_eV": {"clean": 5.75, "with_it": 5.58}, "d_band_centre_of_the_bonded_atoms_when_clean_eV": -2.13, "largest_move_of_a_slab_atom_Å": 0.14, "wavenumbers_cm-1": "332i 105 144 263 304 375 482 567 611 960 1166 1263 1356 3030 3249", "structure_Å": "O1 0.00 0.00 1.58; C2 0.00 1.96 2.05; H3 -0.93 1.81 2.61; O4 1.01 2.13 2.88; H5 1.82 2.35 2.35; Ir(s) -1.36 0.02 0.08; Ir(s) 1.37 0.02 0.08; Ir(s) -0.01 2.46 0.12"}}, "notes": ["No barrier was sought between the gas and its adsorbed state."], "run_times": ["a search for a fragment's poses with the learned potential PET-MAD (101 atoms): 772 s on 16 vCPUs (AMD EPYC).", "a search for a step's saddles with the learned potential PET-MAD (101 atoms): 635 s on 16 vCPUs (AMD EPYC).", "rev-vdW-DF2 search for a saddle and its ends in our DFT code, with the learned potential PET-MAD choosing the steps (101 atoms): 785 s on 16 vCPUs (AMD EPYC).", "rev-vdW-DF2 relaxation of a slab in our DFT code (96 atoms): 58 s on 16 vCPUs (AMD EPYC).", "rev-vdW-DF2 single point on a slab in our DFT code, with a search for lower electronic states, 3 runs (96 to 101 atoms): 30 to 599 s each on 16 vCPUs (AMD EPYC).", "r²SCAN+rVV10 single point on a slab in our DFT code, with a search for lower electronic states, 2 runs (96 to 101 atoms): 206 to 334 s each on 16 vCPUs (AMD EPYC).", "optB88-vdW single point on a slab in our DFT code, with a search for lower electronic states, 2 runs (96 to 101 atoms): 52 to 119 s each on 16 vCPUs (AMD EPYC).", "RPBE single point on a slab in our DFT code, with a search for lower electronic states, 2 runs (96 to 101 atoms): 39 to 81 s each on 16 vCPUs (AMD EPYC).", "searches for saddles and their ends with a learned potential, and not DFT (101 atoms): 24 s on one shared H100.", "rev-vdW-DF2 force constants of an adsorbate by finite differences in our DFT code (101 atoms): 919 s on 16 vCPUs (AMD EPYC)."]}